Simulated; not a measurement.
{"formula": "Ag2CdSiS4", "space_group": "Pmn2_1", "property": "core-level binding energy in X-ray photoemission", "of": {"line": "Ag 3d5/2"}, "method": {"name": "HSE06 without the valence electrons' spin–orbit coupling, with a core electron taken out of one atom in a supercell of 32 atoms, and the valence electrons relaxed (ΔSCF)", "program": "dft", "known_error": "In our tests without moments, this calculation in HSE06 put 15 measured lines of elements past Ti too low by 0.4 to 2.8 eV, so only differences between one element's crystals should be set against measurements."}, "notes": ["The hole leaves the supercell charged. The DFT code adds 0.40 eV for its periodic images, with the electrons' permittivity of 5.6 to 6.0 that it gives in r²SCAN.", "Counted from the valence band's top, an energy tells as much of that top as of the atom's charge, and a spectrum that is counted from the Fermi level would lie higher.", "The energies are the calculation's own, with no measured line to set their scale. In the supercell, the DFT code's search for a lower state of the electrons was off. Satellites, vibrations and surfaces are left out.", "The remaining notes are on the crystal's structure and ground state.", "r²SCAN puts Cu's and Ag's filled d levels too high, so such a compound's gap is typically 0.6 to 1.1 eV too narrow, and can close."], "structure": {"cell": {"a": 7.649, "b": 7.043, "c": 6.607}, "sites": [["Ag", "4b", 0.2397, 0.1732, 0], ["Cd", "2a", 0, 0.3631, 0.4813], ["Si", "2a", 0, 0.6766, 0.9833], ["S", "2a", 0, 0.3945, 0.8677], ["S", "2a", 0, 0.6814, 0.3056], ["S", "4b", 0.2263, 0.828, 0.8799]], "relaxed_in": "r²SCAN", "starting_structure": "a calculated one from the Materials Cloud three-dimensional crystals database, as copied in the data set Massive Atomic Diversity"}, "values": {"binding_energy_from_the_valence_band_top_eV": 365.02, "counted_from": "the valence band's top"}, "ground_state": {"method": "r²SCAN", "program": "dft", "energy_above_hull_meV_per_atom": 0, "magnetic_order": "none"}, "notes_on_the_results": {"notes": ["The same calculation in plain r²SCAN gives 367.73 eV. Part of that difference is the core's own, and alike in all of the element's crystals."]}, "run_times": {"this_property": ["HSE06 single point (16 atoms, 32 k-points): 35 s on 16 vCPUs (AMD EPYC).", "r²SCAN DFPT permittivity and Born charges with their ground state (16 atoms, 54 k-points, 54-point k-mesh for the density and further k-points of its own for the field's response): 47 s on 16 vCPUs (AMD EPYC).", "pydefect, image-charge correction: 2 s on 4 vCPUs (AMD EPYC).", "HSE06 ΔSCF core-level binding energy from a ground state and a spin-polarised core-hole run (32 atoms, 16 k-points): 21 min on 32 vCPUs (AMD EPYC).", "r²SCAN single point (16 atoms, 32 k-points): 10 s on 4 vCPUs (AMD EPYC).", "r²SCAN ΔSCF core-level binding energy from a ground state and a spin-polarised core-hole run (32 atoms, 16 k-points): 47 s on 16 vCPUs (AMD EPYC).", "Together these used 12 vCPU-hours."]}}